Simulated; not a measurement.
{"formula": "Ca2RhPd3As4", "space_group": "P-4m2", "property": "relaxed structure and formation energy", "method": {"name": "r²SCAN", "program": "dft", "known_error": "On compounds other than oxides and halides in our tests, it missed measured formation enthalpies by 0.06 eV per atom and volumes by 1.6% on average. Its competing phases and elements may have used any of our builds. Put on one zero, their energies agreed within 0.13 meV per atom in nine of ten, but about one magnetic run in fifty ended in another state."}, "notes": ["A learned potential took the relaxation's first steps, and DFT finished it. No distortion of lower symmetry was looked for, except any that an order of spins or orbitals brings, so the crystal may be unstable against one.", "The hull is built from a list of measured and predicted phases of these elements, in the same method. Most of those were relaxed by a learned potential and then loosely by DFT, which in a few left the potential's cell as it was.", "In our tests the cohesive energies of 22 transition metals missed by 0.4 eV per atom on average, and a compound carries its elements' errors in proportion.", "The states at the Fermi level are averaged over about 0.1 eV.", "A label such as Pd1 counts that element's sites, in the structure's order.", "Our list of phases has no other structure of this formula, so none was compared."], "values": {"formation_energy_eV_per_atom": -0.773, "energy_above_hull_meV_per_atom": 82, "cohesive_energy_eV_per_atom": 4.11, "band_gap_eV": 0.0, "states_at_fermi_level_per_eV_per_atom": 0.57, "unenhanced_sommerfeld_coefficient_mJ_per_K2_per_mol_of_atoms": 1.34, "density_g_per_cm3": 7.08, "volume_Å3_per_atom": 18.81, "magnetic_order": "none", "dimensions_of_bonding": 3, "is_polar": false, "nearest_neighbours_Å": {"Pd–As": 2.43, "Rh–As": 2.52, "Ca–Pd": 3.26}, "neighbours": {"Ca": "6 Pd (4 at 3.26 and 2 at 3.34 Å), 8 As (4 at 3.27 and 4 at 3.34 Å) and 2 Rh at 3.34 Å [1 more As at 3.87 Å]", "Rh": "4 As at 2.52 Å, 4 Pd at 3.03 Å and 4 Ca at 3.34 Å [RhAs₄ tetrahedron, angles 106 to 117°]", "Pd1": "4 As at 2.52 Å, 4 Rh at 3.03 Å and 4 Ca at 3.34 Å [PdAs₄ tetrahedron, angles 106 to 117°]", "Pd2": "5 As (1 at 2.43 and 4 at 2.54 Å) and 4 Ca at 3.26 Å [distorted PdAs₅ square pyramid]", "As1 and As2": "4 Pd at 2.54 Å, 4 As at 3.03 Å and 4 Ca at 3.34 Å", "As3": "3 Pd (1 at 2.43 and 2 at 2.52 Å), 2 Rh at 2.52 Å and 4 Ca at 3.27 Å"}, "lowest_mixture_of_other_formulas": [{"formula": "Ca3Pd4As4", "space_group": "Pmmm", "share_of_atoms": 0.572, "formation_energy_eV_per_atom": -0.964, "structure_is_by_analogy": true}, {"formula": "CaPd3As2", "space_group": "C2/m", "share_of_atoms": 0.184, "formation_energy_eV_per_atom": -0.775, "structure_is_from": "Alexandria"}, {"formula": "RhAs2", "space_group": "P2_1/c", "share_of_atoms": 0.148, "formation_energy_eV_per_atom": -0.568, "structure_is_from": "the Materials Project"}, {"formula": "Ca5Rh19As12", "space_group": "P-62m", "share_of_atoms": 0.096, "formation_energy_eV_per_atom": -0.804, "structure_is_by_analogy": true}], "energy_above_that_mixture_meV_per_atom": 82}, "structure": {"cell": {"a": 4.289, "c": 10.223}, "sites": [["Ca", "2g", 0, 0.5, 0.2499], ["Rh", "1a", 0, 0, 0], ["Pd", "1b", 0.5, 0.5, 0], ["Pd", "2g", 0, 0.5, 0.6331], ["As", "1c", 0.5, 0.5, 0.5], ["As", "1d", 0, 0, 0.5], ["As", "2g", 0, 0.5, 0.8709]], "relaxed_in": "r²SCAN", "before_relaxation": {"source": "a calculated one from the Alexandria database", "space_group": "P-4m2", "cell": {"a": 4.323, "c": 10.311}, "sites": [["Ca", "2g", 0, 0.5, 0.247], ["Rh", "1a", 0, 0, 0], ["Pd", "1b", 0.5, 0.5, 0], ["Pd", "2g", 0, 0.5, 0.6348], ["As", "1c", 0.5, 0.5, 0.5], ["As", "1d", 0, 0, 0.5], ["As", "2g", 0, 0.5, 0.8721]]}}, "notes_on_the_results": {"notes": ["Through its 8 As, Ca shares faces with 4 Ca and 5 Pd, edges with 4 Ca, 2 Rh and 2 Pd, and corners with 4 Ca, 4 Rh and 8 Pd. Through its 4 As, Rh shares edges with 4 Ca and 4 Pd, and corners with 8 Ca, 4 Rh (Rh–As–Rh 117°) and 4 Pd. Through its 4 As, Pd1 shares edges with 4 Ca and 4 Rh, and corners with 8 Ca and 8 Pd (Pd–As–Pd 117 to 122°). Through its 5 As, Pd2 shares faces with 5 Ca, edges with 4 Pd, and corners with 4 Ca, 2 Rh and 6 Pd (Pd–As–Pd 115 to 122°).", "The formation energy is relative to fcc Ca, fcc Rh, fcc Pd (ferromagnetic in r²SCAN, unlike the real metal; the moments lower that metal by about 10 meV per Pd atom) and black As (not its usual form).", "No lower state came from starting with parallel or opposed spins."]}, "run_times": {"relaxation_and_ground_state": ["The learned potential PET-MAD, first guess at the structure, which DFT may not use (10 atoms): 13 s on 4 vCPUs (AMD EPYC).", "r²SCAN single point, 9 runs (10 atoms): from 13 s (192 k-points, light settings) to 30 s (192 k-points, spin-polarised, light settings) on 4 vCPUs (AMD EPYC), summing to 2.9 min.", "r²SCAN single point, 3 runs (20 atoms, spin-polarised, light settings): from 22 s (100 k-points) to 29 s (128 k-points) on 16 vCPUs (AMD EPYC), summing to 76 s.", "r²SCAN relaxation (10 atoms, 196 k-points, 6 steps): 30 s on 4 vCPUs (AMD EPYC).", "r²SCAN single point with band energies (10 atoms, 256 k-points, bands at 126 k-points): 19 s on 16 vCPUs (AMD EPYC).", "Together these used 40 vCPU-minutes."]}}